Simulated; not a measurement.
{"material": "amorphous Nd₂Ti₂O₇ on monolayer WSe₂", "family": "amorphous insulators on monolayer channels", "design": {"channel": "WSe2", "host": "Ti", "guest": "Nd", "share": 0.5, "nitrogen": 0}, "what": "one cell of amorphous Nd₂Ti₂O₇", "formula": "Nd18Ti18O63", "method": "Quenched from the melt with the learned potential PET-MAD, which also gave the vibrations, and relaxed with its cell in r²SCAN (our DFT code). The gap with vibrations is from one snapshot, so its difference from the gap at rest is noisy. A gap is at Γ. It passes over one filled level for every 20 anions, and up to as many empty ones that are spread over fewer than ten atoms. The optical permittivity is from r²SCAN in VASP.", "check_against_measurements": {"summary": "This method failed its check, against 20 barriers for holes by photoemission on MoS₂ and WS₂ of one or more layers. A change of insulator was 1.31 eV off (root mean square), where 0.5 was allowed and predicting no change gives 1.28. The values were 1.0 eV off, and the worst, one each of TiO₂ and ZnO, 2.5 eV. Three changes of channel on silica were 0.95 eV off, against 0.57. Six conduction edges by internal photoemission were from 0.4 eV too low to 1.4 eV too high. These figures are from before hydrogen was tethered to the anions in the melt. The channel's gap, which the barrier for electrons subtracts, is unchecked, as are the density, the permittivity and the bonds.", "properties": {}}, "known_limit": "Where our DFT code holds a lanthanide's 4f shell in the core, it uses pslibrary's PAW files with an added f projector. That projector was set by agreement with VASP, so a repeat in VASP isn't wholly independent.", "caveats": ["The learned potential treated Nd as La. DFT has Nd with its 4f shell in the core, so the edges leave out any 4f levels.", "By our own rule, a cell is partly crystallised if its cations' strongest Bragg peak is over half a perfect crystal's. Glassy ones have 0.15 to 0.4 of it, and some lie between.", "The hybrid's gaps of these glasses can miss those of real films by about 2 eV either way. Silica's is 9.9 eV against a measured 8.9 (Afanas'ev and Stesmans, 2000)."], "quench_ps": 14.1, "partly_crystallised": false, "density_g_cm3": 5.159, "optical_permittivity_zz": 4.166, "gap_ev": {"r2scan": 3.64, "hse06": 4.827, "dielectric_dependent_pbe0": 5.501, "dielectric_dependent_pbe0_with_vibrations": 5.089}, "cations": {"Nd": {"anions_around": 7.167, "median_bond_angstrom": 2.435}, "Ti": {"anions_around": 5.111, "median_bond_angstrom": 1.91}}, "largest_force_left_ev_angstrom": 0.055, "structure_from_learned_potential": {"lattice_angstrom": [[11.521, 0.0, 0.0], [0.0, 11.521, 0.0], [0.0, 0.0, 11.521]], "sites_fractional": [["O", 0.6229, 0.781, 0.4316], ["Ti", 0.3165, 0.2728, 0.5856], ["O", 0.9162, 0.0281, 0.7281], ["O", 0.7121, 0.2206, 0.78], ["Ti", 0.7668, 0.587, 0.0155], ["Ti", 0.0384, 0.6796, 0.7396], ["O", 0.8912, 0.3316, 0.6485], ["Ti", 0.5193, 0.5459, 0.8549], ["O", 0.8999, 0.6339, 0.1018], ["O", 0.2691, 0.89, 0.5088], ["Nd", 0.0916, 0.1655, 0.4291], ["O", 0.9742, 0.7785, 0.6325], ["O", 0.0697, 0.3914, 0.5207], ["O", 0.4359, 0.6787, 0.8301], ["O", 0.0879, 0.1877, 0.6491], ["Nd", 0.7888, 0.1445, 0.5937], ["Nd", 0.5573, 0.5045, 0.4946], ["Nd", 0.8037, 0.1269, 0.2536], ["O", 0.035, 0.5184, 0.7348], ["Nd", 0.8177, 0.7374, 0.4906], ["O", 0.984, 0.3931, 0.2738], ["O", 0.5956, 0.2056, 0.2229], ["Ti", 0.0512, 0.3484, 0.6671], ["Nd", 0.6124, 0.8157, 0.8759], ["O", 0.091, 0.7453, 0.4406], ["O", 0.7549, 0.5506, 0.5627], ["O", 0.6085, 0.3807, 0.9099], ["O", 0.3548, 0.5598, 0.5017], ["O", 0.0448, 0.8397, 0.2092], ["Ti", 0.1147, 0.8667, 0.553], ["Ti", 0.3855, 0.0747, 0.7331], ["O", 0.1853, 0.5007, 0.9182], ["Nd", 0.8356, 0.8332, 0.1512], ["O", 0.6621, 0.9575, 0.2048], ["O", 0.6947, 0.4988, 0.116], ["O", 0.0373, 0.9786, 0.4949], ["O", 0.1901, 0.7123, 0.7278], ["O", 0.9718, 0.7544, 0.8559], ["O", 0.8073, 0.8927, 0.3567], ["Ti", 0.3237, 0.9412, 0.3704], ["Ti", 0.2911, 0.5453, 0.0445], ["Nd", 0.2677, 0.2895, 0.9278], ["Nd", 0.747, 0.4359, 0.7487], ["O", 0.1313, 0.2223, 0.0574], ["O", 0.894, 0.5978, 0.3371], ["O", 0.4616, 0.2031, 0.7764], ["Ti", 0.581, 0.2271, 0.8838], ["O", 0.0233, 0.4455, 0.07], ["Nd", 0.8681, 0.4116, 0.4488], ["Ti", 0.6443, 0.9212, 0.3646], ["O", 0.2907, 0.9353, 0.0637], ["O", 0.8952, 0.0158, 0.1079], ["O", 0.8872, 0.1994, 0.4345], ["O", 0.4856, 0.8331, 0.046], ["O", 0.29, 0.809, 0.2747], ["O", 0.3594, 0.1138, 0.5796], ["O", 0.8681, 0.2524, 0.0901], ["Ti", 0.8764, 0.8716, 0.7727], ["Nd", 0.5218, 0.2083, 0.4095], ["O", 0.4493, 0.3378, 0.5656], ["O", 0.4091, 0.4773, 0.9579], ["O", 0.6759, 0.3218, 0.4867], ["Nd", 0.2807, 0.4684, 0.3384], ["O", 0.2669, 0.2844, 0.4366], ["O", 0.7524, 0.8235, 0.6962], ["O", 0.5213, 0.4976, 0.7082], ["O", 0.7979, 0.9147, 0.9012], ["Nd", 0.5309, 0.386, 0.1303], ["Ti", 0.9769, 0.5454, 0.2115], ["O", 0.6424, 0.1063, 0.9717], ["O", 0.1292, 0.6009, 0.2384], ["O", 0.0184, 0.1648, 0.2443], ["O", 0.2794, 0.4168, 0.1333], ["O", 0.4751, 0.41, 0.327], ["Ti", 0.1348, 0.7515, 0.2928], ["O", 0.1425, 0.9299, 0.709], ["Nd", 0.3048, 0.5528, 0.6878], ["O", 0.0374, 0.3157, 0.8515], ["Ti", 0.024, 0.4575, 0.9089], ["O", 0.2302, 0.0466, 0.3115], ["O", 0.6654, 0.6055, 0.8668], ["O", 0.3871, 0.621, 0.1587], ["O", 0.4426, 0.9403, 0.7898], ["O", 0.6664, 0.0594, 0.4501], ["Ti", 0.3587, 0.7789, 0.1172], ["Nd", 0.85, 0.1143, 0.933], ["Ti", 0.0098, 0.2922, 0.139], ["Nd", 0.5027, 0.0476, 0.1121], ["O", 0.0535, 0.0364, 0.9104], ["Nd", 0.1123, 0.0241, 0.1215], ["O", 0.4495, 0.2269, 0.0098], ["O", 0.2389, 0.3577, 0.7027], ["O", 0.8657, 0.4998, 0.9019], ["O", 0.7076, 0.7337, 0.0358], ["O", 0.2523, 0.0997, 0.8143], ["Nd", 0.2704, 0.8523, 0.8669], ["O", 0.2544, 0.713, 0.0141], ["Ti", 0.0846, 0.0639, 0.7606], ["O", 0.4716, 0.9868, 0.3376]]}, "structure_after_r2scan": {"lattice_angstrom": [[11.219, 0.175, 0.008], [0.175, 11.299, 0.244], [0.008, 0.244, 11.347]], "sites_fractional": [["O", 0.6201, 0.7661, 0.4361], ["Ti", 0.272, 0.2768, 0.5788], ["O", 0.9304, 0.0414, 0.7265], ["O", 0.7448, 0.2447, 0.7983], ["Ti", 0.7534, 0.5932, 0.0303], ["Ti", 0.0497, 0.6706, 0.778], ["O", 0.9046, 0.3352, 0.6296], ["Ti", 0.5151, 0.5459, 0.8442], ["O", 0.8997, 0.631, 0.1054], ["O", 0.2361, 0.8437, 0.4467], ["Nd", 0.073, 0.1316, 0.437], ["O", 0.975, 0.767, 0.6573], ["O", 0.1369, 0.4303, 0.5559], ["O", 0.4292, 0.6839, 0.8109], ["O", 0.1094, 0.1964, 0.6419], ["Nd", 0.7665, 0.153, 0.6031], ["Nd", 0.5502, 0.531, 0.4806], ["Nd", 0.7928, 0.1173, 0.2519], ["O", 0.9898, 0.5203, 0.7434], ["Nd", 0.8362, 0.7323, 0.5031], ["O", 0.9874, 0.3835, 0.29], ["O", 0.5869, 0.2095, 0.2297], ["Ti", 0.0561, 0.3663, 0.6819], ["Nd", 0.6192, 0.8195, 0.8596], ["O", 0.0605, 0.7112, 0.462], ["O", 0.7536, 0.5509, 0.5598], ["O", 0.5984, 0.3968, 0.913], ["O", 0.3526, 0.5901, 0.4822], ["O", 0.0579, 0.8306, 0.2353], ["Ti", 0.1128, 0.8341, 0.5599], ["Ti", 0.4136, 0.0776, 0.7193], ["O", 0.1387, 0.5629, 0.9063], ["Nd", 0.8365, 0.8232, 0.1725], ["O", 0.6603, 0.95, 0.2134], ["O", 0.6842, 0.5027, 0.1373], ["O", 0.0196, 0.9491, 0.5071], ["O", 0.1933, 0.7108, 0.709], ["O", 0.9754, 0.7706, 0.8736], ["O", 0.8057, 0.8936, 0.3687], ["Ti", 0.323, 0.9274, 0.3191], ["Ti", 0.2874, 0.5577, 0.0131], ["Nd", 0.2647, 0.2779, 0.9292], ["Nd", 0.7582, 0.4507, 0.7469], ["O", 0.1396, 0.2134, 0.0773], ["O", 0.8821, 0.5944, 0.339], ["O", 0.5302, 0.1749, 0.7546], ["Ti", 0.598, 0.234, 0.8895], ["O", 0.0379, 0.4395, 0.0831], ["Nd", 0.845, 0.4043, 0.4432], ["Ti", 0.6368, 0.9158, 0.3803], ["O", 0.3242, 0.9467, 0.1472], ["O", 0.8978, 0.0002, 0.1083], ["O", 0.8681, 0.1928, 0.4347], ["O", 0.4603, 0.8669, 0.9924], ["O", 0.3166, 0.7589, 0.2619], ["O", 0.363, 0.1302, 0.5731], ["O", 0.8705, 0.2514, 0.0915], ["Ti", 0.8823, 0.8796, 0.7671], ["Nd", 0.5069, 0.2154, 0.4196], ["O", 0.3946, 0.3682, 0.5489], ["O", 0.3647, 0.4727, 0.8971], ["O", 0.6593, 0.3235, 0.5034], ["Nd", 0.2721, 0.4586, 0.3567], ["O", 0.2328, 0.2666, 0.4209], ["O", 0.756, 0.834, 0.6855], ["O", 0.5303, 0.5048, 0.6939], ["O", 0.7895, 0.9309, 0.8861], ["Nd", 0.5193, 0.391, 0.1297], ["Ti", 0.9812, 0.5419, 0.2237], ["O", 0.6633, 0.1226, 0.9905], ["O", 0.1311, 0.5922, 0.2625], ["O", 0.0039, 0.1431, 0.2509], ["O", 0.2919, 0.436, 0.1179], ["O", 0.4722, 0.4179, 0.325], ["Ti", 0.1512, 0.7419, 0.329], ["O", 0.1681, 0.9379, 0.693], ["Nd", 0.3066, 0.5379, 0.6692], ["O", 0.0388, 0.317, 0.8573], ["Ti", 0.007, 0.4581, 0.9262], ["O", 0.2109, 0.0402, 0.3146], ["O", 0.662, 0.6147, 0.8679], ["O", 0.4313, 0.6174, 0.0747], ["O", 0.4636, 0.9273, 0.7425], ["O", 0.6502, 0.0563, 0.4686], ["Ti", 0.3738, 0.7751, 0.1016], ["Nd", 0.8669, 0.1164, 0.933], ["Ti", 0.0111, 0.2815, 0.155], ["Nd", 0.5066, 0.052, 0.1178], ["O", 0.0781, 0.0394, 0.9117], ["Nd", 0.1098, 0.0115, 0.1297], ["O", 0.4521, 0.2275, 0.9984], ["O", 0.2389, 0.3492, 0.733], ["O", 0.8488, 0.4902, 0.926], ["O", 0.6993, 0.7457, 0.045], ["O", 0.2849, 0.0962, 0.8165], ["Nd", 0.299, 0.8424, 0.8339], ["O", 0.2471, 0.7404, 0.0148], ["Ti", 0.1014, 0.0657, 0.7557], ["O", 0.4668, 0.9924, 0.3395]]}, "run_times": ["r²SCAN and HSE06 on the channel in our DFT code, 2 runs (3 to 12 atoms): 24 to 45 s each on 16 vCPUs (AMD EPYC, Intel Xeon).", "melt, quench and vibrations of the glass with PET-MAD, 6 runs (99 atoms): 1,005 to 1,833 s each on 4 vCPUs (AMD EPYC, Intel Xeon).", "r²SCAN relaxation of the glass in our DFT code, 6 runs (99 atoms): 163 to 929 s each on 16 vCPUs (AMD EPYC, Intel Xeon).", "levels of the glass in our DFT code, once with HSE06 and twice with dielectric-dependent PBE0, 6 runs (99 atoms): 254 to 757 s each on 16 vCPUs (AMD EPYC, Intel Xeon).", "melt and quench of the film with PET-MAD, 16 runs (133 atoms): 672 to 4,160 s each on 4 vCPUs (AMD EPYC, Intel Xeon).", "relaxation of the sheet on the film with PET-MAD and D3, 16 runs (169 atoms): 341 to 634 s each on 4 vCPUs (AMD EPYC, Intel Xeon).", "r²SCAN+rVV10 relaxation of the stack in our DFT code, 16 runs (169 atoms): 128 to 305 s each on 16 vCPUs (AMD EPYC, Intel Xeon)."]}